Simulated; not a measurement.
{"formula": "Tm2Si2O7", "space_group": "C2/m", "property": "infrared spectrum", "method": {"name": "r²SCAN, from the harmonic vibrations at Γ and the Born charges", "program": "our DFT code", "known_error": "In our tests of r²SCAN on 200 measured infrared and Raman lines of 41 crystals, half of the frequencies were within 1.6% and nine in ten within 7%, soft ones worst, but no intensity was compared with a measurement; none of those tests used our PAW files with 4f in the core."}, "notes": ["By symmetry, the optical modes are 8Ag + 7Bg, seen in Raman spectra alone; and 6Au + 9Bu, seen in infrared spectra alone.", "Only a few kinds of bond are examined in naming a mode's motion, so it may also stretch others.", "The lines are at their harmonic, transverse frequencies. Stability away from Γ wasn't calculated. Intensities are areas, averaged over directions and for a mole of the formula as it's written. A relative one has the largest as 100, and is null where symmetry forbids the line. Brackets give the direction of the field that is absorbed. Only the main shares of the kinetic energy are given.", "The remaining notes are on the crystal's structure and ground state.", "Tm is calculated as trivalent, with its 4f electrons held in the core, so their moment and levels are left out. Its PAW file is pslibrary's, regenerated with an added f projector that was set by agreement with VASP.", "Tm's empty 4f level may really lie below the conduction band, and narrow the gap.", "The gap in r²SCAN is usually too narrow, unless a real 4f level lies inside it."], "caution": "Some of these results are doubtful; see the notes after them.", "structure": {"cell": {"a": 6.773, "b": 8.844, "c": 4.718, "beta": 102.02}, "sites": [["Tm", "4g", 0, 0.3073, 0], ["Si", "4i", 0.2201, 0, 0.4117], ["O", "2c", 0, 0, 0.5], ["O", "4i", 0.384, 0, 0.7162], ["O", "8j", 0.2366, 0.1513, 0.2199]], "relaxed_in": "r²SCAN", "starting_structure": "a measured one from the Crystallography Open Database"}, "values": {"infrared_active_lines": 15, "strongest_line_cm-1": 911, "its_intensity_km_per_mol": 2056, "total_intensity_km_per_mol": 8915, "highest_polar_longitudinal_frequency_cm-1": 1166, "lines": [{"frequency_cm-1": 92, "symmetry": "Bg", "relative_intensity": null, "raman_active": true, "kinetic_energy": "Tm 96%"}, {"frequency_cm-1": 138, "symmetry": "Au (∥ b)", "relative_intensity": 3, "raman_active": false, "kinetic_energy": "O 83%", "motion": "bends Si₂O₇ groups"}, {"frequency_cm-1": 150, "symmetry": "Ag", "relative_intensity": null, "raman_active": true, "kinetic_energy": "Tm 87%"}, {"frequency_cm-1": 162, "symmetry": "Bg", "relative_intensity": null, "raman_active": true, "kinetic_energy": "Tm 90%"}, {"frequency_cm-1": 165, "symmetry": "Bu (⊥ b)", "relative_intensity": 3, "raman_active": false, "kinetic_energy": "O 90%", "motion": "bends Si₂O₇ groups"}, {"frequency_cm-1": 200, "symmetry": "Bg", "relative_intensity": null, "raman_active": true, "kinetic_energy": "O 87%", "motion": "turns Si₂O₇ groups"}, {"frequency_cm-1": 208, "symmetry": "Bu (⊥ b)", "relative_intensity": 19, "raman_active": false, "kinetic_energy": "O 43%, Tm 32%, Si 24%", "motion": "shifts Si₂O₇ groups"}, {"frequency_cm-1": 225, "symmetry": "Au (∥ b)", "relative_intensity": 4, "raman_active": false, "kinetic_energy": "O 94%", "motion": "bends Si₂O₇ groups"}, {"frequency_cm-1": 252, "symmetry": "Bu (⊥ b)", "relative_intensity": 22, "raman_active": false, "kinetic_energy": "O 62%, Tm 24%"}, {"frequency_cm-1": 279, "symmetry": "Ag", "relative_intensity": null, "raman_active": true, "kinetic_energy": "O 79%", "motion": "turns Si₂O₇ groups"}, {"frequency_cm-1": 309, "symmetry": "Au (∥ b)", "relative_intensity": 23, "raman_active": false, "kinetic_energy": "O 71%, Tm 17%", "motion": "stretches Tm–O"}, {"frequency_cm-1": 361, "symmetry": "Bg", "relative_intensity": null, "raman_active": true, "kinetic_energy": "O 76%, Si 17%", "motion": "turns Si₂O₇ groups"}, {"frequency_cm-1": 373, "symmetry": "Ag", "relative_intensity": null, "raman_active": true, "kinetic_energy": "O 91%", "motion": "bends Si₂O₇ groups"}, {"frequency_cm-1": 382, "symmetry": "Bu (⊥ b)", "relative_intensity": 9, "raman_active": false, "kinetic_energy": "O 89%", "motion": "bends Si₂O₇ groups"}, {"frequency_cm-1": 413, "symmetry": "Bg", "relative_intensity": null, "raman_active": true, "kinetic_energy": "O 99%", "motion": "bends Si₂O₇ groups"}, {"frequency_cm-1": 433, "symmetry": "Ag", "relative_intensity": null, "raman_active": true, "kinetic_energy": "O 84%, Si 16%", "motion": "bends Si₂O₇ groups"}, {"frequency_cm-1": 469, "symmetry": "Bu (⊥ b)", "relative_intensity": 19, "raman_active": false, "kinetic_energy": "O 62%, Si 35%", "motion": "bends Si₂O₇ groups"}, {"frequency_cm-1": 483, "symmetry": "Ag", "relative_intensity": null, "raman_active": true, "kinetic_energy": "O 56%, Si 42%", "motion": "bends Si₂O₇ groups"}, {"frequency_cm-1": 494, "symmetry": "Au (∥ b)", "relative_intensity": 12, "raman_active": false, "kinetic_energy": "O 78%, Si 21%", "motion": "bends Si₂O₇ groups"}, {"frequency_cm-1": 495, "symmetry": "Bu (⊥ b)", "relative_intensity": 51, "raman_active": false, "kinetic_energy": "O 76%, Si 23%", "motion": "bends Si₂O₇ groups"}, {"frequency_cm-1": 520, "symmetry": "Bg", "relative_intensity": null, "raman_active": true, "kinetic_energy": "O 73%, Si 25%", "motion": "bends Si₂O₇ groups"}, {"frequency_cm-1": 569, "symmetry": "Au (∥ b)", "relative_intensity": 7, "raman_active": false, "kinetic_energy": "O 93%", "motion": "bends Si₂O₇ groups"}, {"frequency_cm-1": 667, "symmetry": "Ag", "relative_intensity": null, "raman_active": true, "kinetic_energy": "Si 60%, O 40%", "motion": "stretches Si–O symmetrically"}, {"frequency_cm-1": 848, "symmetry": "Bu (⊥ b)", "relative_intensity": 28, "raman_active": false, "kinetic_energy": "O 88%", "motion": "stretches Si–O"}, {"frequency_cm-1": 888, "symmetry": "Au (∥ b)", "relative_intensity": 87, "raman_active": false, "kinetic_energy": "O 59%, Si 41%", "motion": "stretches Si–O antisymmetrically"}, {"frequency_cm-1": 911, "symmetry": "Bu (⊥ b)", "relative_intensity": 100, "raman_active": false, "kinetic_energy": "O 59%, Si 41%", "motion": "stretches Si–O antisymmetrically"}, {"frequency_cm-1": 923, "symmetry": "Ag", "relative_intensity": null, "raman_active": true, "kinetic_energy": "O 72%, Si 28%", "motion": "stretches Si–O"}, {"frequency_cm-1": 924, "symmetry": "Bg", "relative_intensity": null, "raman_active": true, "kinetic_energy": "O 59%, Si 41%", "motion": "stretches Si–O antisymmetrically"}, {"frequency_cm-1": 950, "symmetry": "Ag", "relative_intensity": null, "raman_active": true, "kinetic_energy": "O 69%, Si 31%", "motion": "stretches Si–O"}, {"frequency_cm-1": 1100, "symmetry": "Bu (⊥ b)", "relative_intensity": 45, "raman_active": false, "kinetic_energy": "O 87%", "motion": "stretches Si–O antisymmetrically"}]}, "ground_state": {"method": "r²SCAN", "program": "our DFT code", "energy_above_hull_meV_per_atom": 0, "magnetic_order_without_4f_moments": "none"}, "notes_on_the_results": {"notes": ["The second strongest line, at 888 cm⁻¹, is 87% as strong as the strongest, so a small error could make them change places.", "The Born charges, as means over directions and each element's atoms, are 3.68 for Tm, 3.47 for Si and −2.04 for O. A line's dipole needn't follow from the mean Born charges, since their principal values run from −3.40 to −1.23 for O."]}, "run_times": {"this_property": ["Our DFT code, r²SCAN DFPT Γ-point phonons, permittivity and Born charges with their ground state (11 atoms, 75 k-points): 98 s on 16 vCPUs (AMD EPYC)."]}}